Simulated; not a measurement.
{"material": "amorphous SiO₂/largely crystalline HfO₂ with an oxide layer of 50% Be and 50% P", "family": "dipole layers between amorphous silica and largely crystalline hafnia", "design": {"dopant": "Be", "codopant": "P", "share": 50}, "added_cations_1e14_per_cm2": {"Be": 3.63, "P": 3.63}, "method": "Learned potentials made this structure. NEP89 quenched the two films, and PET-MAD relaxed them, and then, with every mass set to 25 u, melted the middle of the stack at 5000 K, held it at 3200 K for 4.5 ps, cooled it to 1400 K in 9 ps and then to 100 K, and relaxed it. r²SCAN at 500 eV (PAW, Γ point, dipole correction) then relaxed it for up to 12 steps, towards 0.12 eV/Å. Atoms tagged 0 stayed where the potentials put them, and those tagged 2 moved as one body. The undoped stacks' and crystalline oxides' values were calculated beforehand in the DFT code, with the same PAW files. A threshold shift is the vacuum step of a blank, which is the same stack with a layer of HfO₂, less this stack's. In trials with P alone, no chain of bonds joined the silica to the hafnia in 3 of 16 cells. The shift of such a cell is that of two separate faces with the oxide between them, and not of a bonded gate stack.", "check_against_measurements": "This method missed its check: for six elements, differences between mean shifts were 0.32 V off, where 0.25 was allowed and predicting no change gives 0.44. That supports a large change's direction, and not its size. The other quantities are unchecked. No measured shift was compared for Be. No measured shift was compared for P.", "limits": "There is no silicon channel, gate metal or fixed charge, and the layer was put at the interface by hand. The potentials have no explicit long-range electrostatics. PET-MAD's energies favour large dipoles more than r²SCAN's do, so it probably exaggerates differences between layers. The slab's free faces can set its gap. The melt's height is fixed by an assumed volume for each oxide, which the added thickness mostly repeats.", "note": "This is one small glass. Its step scatters from glass to glass by 0.6 to 1.2 V, depending on the layer, so only the mean of many is a prediction. A state's shares are as the DFT code divides it among the atoms, and another division would give other shares.", "zero_of_the_shifts": "The blank only adds HfO₂ to HfO₂, which should shift nothing, yet its vacuum step lies 0.26 ± 0.05 V from that of the stack with no layer, for an unknown cause. So the zero of these shifts is unsure by about that much, and those from the blank were mostly more negative than the measured ones. This layer's mean shift is negative from the blank and positive from the stack with no layer, so the calculation doesn't show which way it moves a threshold.", "threshold_shift_of_all_cells_V": {"mean": -0.254, "standard_error": 0.106, "cells": 126, "mean_from_the_stack_with_no_layer": 0.026}, "r2SCAN": {"vacuum_step_hafnia_less_silica_eV": -0.878, "slab_gap_eV": 4.115, "highest_filled_state_shares": {"O": 0.94, "Si": 0.0, "Hf": 0.05, "Be": 0.0, "P": 0.0}, "lowest_empty_state_shares": {"O": 0.4, "Si": 0.0, "Hf": 0.59, "Be": 0.0, "P": 0.0}, "threshold_shift_V": -1.507, "largest_force_left_eV_per_angstrom": 0.403, "dopants": {"Be": {"effective_coordination_number": 3.17, "oxygen_bond_angstrom": 1.59, "share_of_its_oxygens_on_Si": 0.08, "share_of_its_oxygens_on_Hf": 0.46}, "P": {"effective_coordination_number": 3.96, "oxygen_bond_angstrom": 1.54, "share_of_its_oxygens_on_Si": 0.19, "share_of_its_oxygens_on_Hf": 0.38}}, "Si_O_Si_bridges": 44, "oxygens_on_one_Si": 8, "O_O_bonds": 0}, "structure_from_the_learned_potentials": {"cell_angstrom": [10.5, 10.5, 29.0], "elements": "O Si Si Si O O O Si O O O Si Si O Si O Si Si Si O Si O O Si O O O Si Si O O O O O Si O O Si O O Si O O O O Si O O Si O O O O Si O Si O O O Si Si O O Si O O O O O O O O Hf O O Hf O O O O Hf O O Hf Hf O Hf O O O Hf O Hf O O O O O Hf O Hf O O O Hf O O Hf O O Hf Hf O O Hf O O O O Hf Hf O O O O Hf O Hf O O Hf O O O Hf O O O Hf O Hf O O Hf O O Be Be O P O Be O O O O O O O P P O P Be O O", "tags": "1110001111100100011011100101100111000101100000110010101100000111001000012121221112122112221111122121211122121111212222112211112222121122222211211111111111111111111111", "positions_angstrom": [[1.576, 2.884, 11.027], [4.278, 4.695, 11.263], [6.704, 6.99, 9.103], [1.159, 3.825, 5.982], [6.919, 7.622, 5.997], [6.469, 1.469, 6.219], [10.193, 4.201, 9.935], [0.186, 3.63, 11.356], [4.358, 9.371, 14.686], [7.631, 0.905, 11.302], [4.078, 9.052, 11.036], [8.874, 3.632, 6.307], [10.361, 4.846, 8.482], [3.522, 4.345, 17.722], [3.841, 4.795, 5.785], [1.033, 4.197, 7.568], [7.846, 0.888, 6.896], [7.07, 1.29, 9.825], [4.266, 10.36, 10.07], [4.77, 3.497, 5.386], [7.22, 4.433, 10.553], [9.746, 0.757, 10.081], [3.65, 1.185, 10.775], [8.081, 8.376, 6.881], [1.217, 0.791, 8.218], [0.021, 4.898, 12.454], [1.856, 8.238, 7.399], [4.742, 7.615, 11.415], [0.516, 10.497, 9.454], [8.982, 2.022, 6.6], [10.392, 9.069, 8.851], [3.918, 4.022, 9.836], [6.027, 7.537, 10.442], [5.872, 4.784, 11.315], [2.26, 1.358, 7.116], [3.602, 4.779, 7.384], [3.718, 9.927, 8.609], [9.202, 1.042, 11.574], [2.317, 4.683, 5.193], [7.211, 2.942, 9.916], [3.537, 2.779, 13.777], [7.567, 8.204, 8.44], [1.594, 2.268, 5.967], [10.159, 4.002, 5.355], [4.715, 6.122, 5.464], [6.066, 3.047, 6.269], [3.792, 6.269, 11.27], [5.714, 0.457, 9.773], [0.318, 7.854, 7.874], [0.245, 6.421, 8.648], [1.435, 0.131, 10.847], [8.157, 9.908, 6.34], [3.882, 3.695, 12.442], [4.162, 3.597, 8.327], [9.751, 2.486, 11.999], [4.992, 7.895, 14.506], [7.372, 3.883, 5.745], [3.384, 2.216, 7.928], [7.768, 0.681, 8.482], [3.17, 9.232, 7.232], [5.41, 7.195, 6.474], [2.445, 1.676, 13.098], [7.529, 5.641, 9.512], [2.242, 1.45, 11.496], [5.585, 6.609, 7.988], [2.811, 0.039, 6.339], [9.514, 0.11, 12.879], [9.612, 7.793, 6.754], [8.996, 4.578, 7.63], [4.389, 8.449, 6.542], [5.712, 3.369, 7.841], [5.274, 7.61, 12.93], [4.236, 10.488, 23.378], [6.875, 1.713, 20.2], [5.709, 10.489, 21.994], [2.942, 0.094, 19.691], [2.944, 8.746, 23.751], [8.229, 6.988, 21.799], [5.617, 6.35, 17.535], [2.151, 8.719, 20.258], [5.936, 0.542, 18.698], [8.232, 3.488, 21.8], [1.624, 1.728, 20.206], [4.236, 3.489, 23.381], [6.821, 5.242, 22.285], [9.464, 8.488, 20.128], [0.541, 3.36, 19.504], [5.704, 6.99, 21.991], [0.137, 1.738, 23.802], [0.137, 8.74, 23.804], [4.173, 0.345, 15.949], [1.63, 5.19, 20.099], [7.851, 3.457, 19.613], [7.044, 5.311, 20.153], [4.429, 5.846, 19.786], [2.983, 10.49, 21.793], [5.384, 8.738, 23.806], [8.552, 7.231, 17.63], [9.488, 3.488, 23.382], [6.551, 7.672, 15.114], [1.57, 5.243, 22.279], [0.87, 9.016, 16.188], [4.04, 6.791, 15.156], [6.178, 3.568, 18.511], [1.574, 1.741, 22.278], [0.452, 6.992, 21.988], [9.058, 9.661, 15.15], [6.824, 1.739, 22.286], [4.737, 9.818, 19.642], [4.131, 1.736, 19.165], [6.731, 7.955, 17.285], [8.59, 6.809, 19.547], [5.708, 3.49, 21.994], [5.527, 9.618, 17.111], [1.573, 8.741, 22.277], [0.458, 10.491, 21.988], [0.135, 5.24, 23.804], [5.382, 5.24, 23.807], [3.204, 3.917, 14.862], [4.382, 5.054, 16.038], [9.486, 6.99, 23.381], [8.234, 10.483, 21.801], [9.486, 2.08, 19.604], [8.381, 2.909, 16.361], [9.482, 4.754, 19.353], [4.421, 3.74, 19.275], [2.981, 3.491, 21.797], [9.491, 10.487, 23.38], [8.195, 5.242, 23.755], [8.197, 1.741, 23.756], [9.347, 10.37, 19.7], [2.941, 5.245, 23.75], [6.709, 7.671, 19.395], [8.647, 6.551, 13.315], [6.822, 8.74, 22.284], [2.977, 6.999, 21.795], [0.456, 3.492, 21.989], [2.945, 1.742, 23.75], [4.233, 6.991, 23.379], [5.385, 1.739, 23.807], [2.698, 6.83, 19.697], [7.822, 10.222, 18.548], [8.195, 8.739, 23.757], [6.737, 2.456, 15.46], [5.638, 1.526, 16.834], [2.8, 9.925, 17.598], [9.455, 3.449, 15.427], [5.834, 6.322, 19.199], [7.629, 9.05, 13.248], [8.365, 10.198, 13.905], [2.426, 1.545, 15.996], [10.321, 10.089, 15.874], [7.523, 0.934, 14.214], [0.575, 9.89, 18.548], [0.473, 3.143, 15.346], [1.839, 7.624, 17.984], [8.828, 4.229, 14.218], [4.684, 1.778, 14.433], [1.093, 2.85, 17.704], [1.476, 9.066, 17.571], [1.04, 2.119, 16.328], [8.232, 4.573, 11.82], [9.041, 5.118, 13.024], [7.605, 7.632, 13.881], [5.964, 4.226, 15.29], [0.03, 0.982, 16.409]]}, "structure_after_r2SCAN": {"cell_angstrom": [10.5, 10.5, 29.0], "elements": "O Si Si Si O O O Si O O O Si Si O Si O Si Si Si O Si O O Si O O O Si Si O O O O O Si O O Si O O Si O O O O Si O O Si O O O O Si O Si O O O Si Si O O Si O O O O O O O O Hf O O Hf O O O O Hf O O Hf Hf O Hf O O O Hf O Hf O O O O O Hf O Hf O O O Hf O O Hf O O Hf Hf O O Hf O O O O Hf Hf O O O O Hf O Hf O O Hf O O O Hf O O O Hf O Hf O O Hf O O Be Be O P O Be O O O O O O O P P O P Be O O", "tags": "1110001111100100011011100101100111000101100000110010101100000111001000012121221112122112221111122121211122121111212222112211112222121122222211211111111111111111111111", "positions_angstrom": [[1.531, 2.831, 10.965], [4.229, 4.722, 11.225], [6.714, 6.98, 9.095], [1.159, 3.825, 5.982], [6.919, 7.622, 5.997], [6.469, 1.469, 6.219], [10.17, 4.21, 9.952], [0.14, 3.544, 11.348], [4.439, 9.222, 14.298], [7.619, 0.851, 11.279], [4.092, 9.05, 11.06], [8.874, 3.632, 6.307], [10.361, 4.846, 8.482], [3.577, 4.254, 17.665], [3.841, 4.795, 5.785], [1.033, 4.197, 7.568], [7.846, 0.888, 6.896], [7.057, 1.276, 9.818], [4.27, 10.338, 10.069], [4.77, 3.497, 5.386], [7.183, 4.408, 10.57], [9.745, 0.759, 10.028], [3.639, 1.18, 10.716], [8.081, 8.376, 6.881], [1.217, 0.791, 8.218], [-0.044, 4.722, 12.54], [1.856, 8.238, 7.399], [4.735, 7.582, 11.36], [0.514, 10.486, 9.434], [8.982, 2.022, 6.6], [10.392, 9.069, 8.851], [3.896, 3.979, 9.833], [6.015, 7.566, 10.389], [5.826, 4.769, 11.306], [2.26, 1.358, 7.116], [3.602, 4.779, 7.384], [3.718, 9.927, 8.609], [9.195, 0.938, 11.529], [2.317, 4.683, 5.193], [7.186, 2.924, 9.921], [3.556, 2.729, 13.688], [7.567, 8.204, 8.44], [1.594, 2.268, 5.967], [10.159, 4.002, 5.355], [4.715, 6.122, 5.464], [6.066, 3.047, 6.269], [3.739, 6.285, 11.116], [5.708, 0.441, 9.753], [0.318, 7.854, 7.874], [0.245, 6.421, 8.648], [1.429, 0.087, 10.819], [8.157, 9.908, 6.34], [3.772, 3.798, 12.439], [4.162, 3.597, 8.327], [9.736, 2.372, 11.991], [5.038, 7.716, 14.381], [7.372, 3.883, 5.745], [3.384, 2.216, 7.928], [7.768, 0.681, 8.482], [3.17, 9.232, 7.232], [5.41, 7.195, 6.474], [2.467, 1.649, 13.01], [7.527, 5.632, 9.554], [2.23, 1.416, 11.429], [5.585, 6.609, 7.988], [2.811, 0.039, 6.339], [9.537, -0.123, 12.718], [9.612, 7.793, 6.754], [8.996, 4.578, 7.63], [4.389, 8.449, 6.542], [5.712, 3.369, 7.841], [5.322, 7.336, 12.827], [4.659, 9.811, 22.856], [7.319, 1.101, 19.65], [6.132, 9.812, 21.471], [3.174, -0.6, 19.169], [3.367, 8.068, 23.228], [8.652, 6.31, 21.276], [5.276, 6.285, 17.668], [2.618, 7.976, 19.707], [6.107, 0.226, 18.248], [8.655, 2.811, 21.278], [1.951, 1.109, 19.714], [4.66, 2.812, 22.858], [7.244, 4.564, 21.762], [9.802, 7.896, 19.555], [0.757, 2.771, 19.176], [6.127, 6.312, 21.469], [0.56, 1.061, 23.279], [0.56, 8.063, 23.281], [4.298, 0.087, 15.642], [2.025, 4.533, 19.66], [8.108, 2.877, 18.742], [7.403, 4.706, 19.558], [4.841, 4.979, 19.76], [3.406, 9.812, 21.27], [5.807, 8.06, 23.284], [8.42, 6.647, 17.208], [9.911, 2.811, 22.859], [6.535, 7.426, 15.064], [1.993, 4.566, 21.757], [0.94, 8.505, 15.817], [4.011, 6.695, 15.054], [6.122, 2.901, 18.309], [1.997, 1.063, 21.755], [0.876, 6.315, 21.466], [9.126, 9.354, 14.975], [7.247, 1.062, 21.764], [5.066, 9.301, 19.099], [4.219, 1.108, 18.502], [6.74, 7.727, 17.319], [8.903, 6.196, 19.068], [6.131, 2.812, 21.472], [5.673, 9.381, 16.638], [1.996, 8.064, 21.754], [0.88, 9.813, 21.465], [0.558, 4.563, 23.281], [5.805, 4.563, 23.284], [3.188, 3.723, 14.895], [4.338, 4.976, 15.973], [9.909, 6.312, 22.858], [8.658, 9.806, 21.278], [9.767, 1.455, 19.016], [8.358, 2.752, 16.543], [9.79, 4.19, 18.85], [4.378, 3.135, 19.098], [3.404, 2.814, 21.274], [9.914, 9.809, 22.858], [8.618, 4.564, 23.232], [8.62, 1.064, 23.233], [9.512, 9.773, 19.203], [3.364, 4.568, 23.228], [7.019, 7.168, 19.319], [8.642, 6.314, 13.48], [7.245, 8.062, 21.762], [3.4, 6.321, 21.272], [0.879, 2.814, 21.466], [3.368, 1.065, 23.227], [4.656, 6.314, 22.857], [5.808, 1.062, 23.284], [3.23, 6.094, 19.083], [7.922, 9.483, 18.088], [8.618, 8.061, 23.234], [6.769, 2.399, 15.187], [5.86, 1.238, 16.397], [3.048, 9.31, 17.04], [9.466, 3.166, 15.469], [6.116, 5.742, 19.178], [7.59, 8.868, 13.178], [8.418, 9.98, 13.79], [2.467, 1.128, 15.571], [10.444, 9.648, 15.657], [7.701, 0.785, 14.135], [0.96, 9.319, 18.198], [0.385, 2.688, 15.15], [2.079, 6.999, 17.45], [8.724, 3.899, 14.242], [4.822, 1.776, 14.163], [1.407, 2.445, 17.359], [1.719, 8.453, 17.118], [1.124, 1.684, 16.053], [8.16, 4.438, 11.879], [8.982, 4.9, 13.108], [7.636, 7.473, 13.935], [5.967, 4.16, 15.309], [0.15, 0.526, 16.256]]}, "run_times": ["melt and quench of 2 cells with the learned potential PET-MAD, 64 runs (166 atoms): 2,256 to 5,092 s each on 4 vCPUs (AMD EPYC, Intel Xeon).", "r²SCAN relaxation, 126 runs (166 atoms): 120 to 810 s each on 16 vCPUs (AMD EPYC, Intel Xeon).", "HSE06 single point, 4 runs (166 atoms): 592 to 668 s each on 16 vCPUs (AMD EPYC, Intel Xeon)."]}